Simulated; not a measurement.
{"formula": "Li2Cu2TeO6", "space_group": "C2/m", "property": "lattice thermal conductivity", "of": {"temperature_K": 300}, "method": {"name": "the phonons' Boltzmann equation with three-phonon, four-phonon and isotope scattering but none by spins, and wave-like tunnelling between branches, on forces from r²SCAN", "program": "The DFT code, phono3py 4.13 and FourPhonon 1.3, with our own scripts for the force constants", "known_error": "In our test of r²SCAN near 300 K on 44 crystals that are bonded in three dimensions, it lay typically 13% above single crystals' measured values and 50% above polycrystals', and one in ten was off by a factor of 2. None of those was a metal or a magnet, or held hydrogen."}, "notes": ["The crystal is taken as perfectly ordered, and any mixing of its elements on one kind of site, as in a solid solution, would usually lower the conductivity, and greatly if their masses differ widely.", "The conductivity is a mean over directions, for the perfect lattice as it is at 0 K, whether or not that survives to this temperature.", "The force constants were fitted to the forces in 64 randomly displaced supercells, with Born charges found by perturbation theory with PBEsol+U, on the crystal as relaxed in that, with a U of 7 eV on Cu.", "The strongest bonds set the cubic forces' share, which says little of a loosely held atom.", "The carriers' medians are weighted by the heat that each mode carries, and that of the free path needn't be the product of the other two. These medians follow whichever modes still carry the heat, so more scattering can raise them.", "The carriers' speed along a direction is only its part that way, and the figures that name no direction are of the mean.", "Branches are counted from the lowest at each wavevector.", "The phonons' mesh has 810 wavevectors, and a listed mode's share of the heat is that of all its equivalent wavevectors together. The modes nearest Γ also stand for the longer waves that the mesh misses, so their shares, and those of the lowest frequencies, depend on the mesh.", "Tunnelling between branches is in the conductivity, and is left out of the shares of the heat and of the medians.", "An element's sites are numbered in the order in which the structure lists them.", "The heat capacity and the diffusivity too are the vibrations' alone.", "Wavevectors q are in the reciprocal axes of the conventional cell.", "The values leave out spin–orbit coupling.", "The remaining notes are on the crystal's structure and ground state.", "r²SCAN can choose the wrong magnetic order, or give one to a crystal that really has none."], "caution": "The crystal's structure or ground state is in some doubt; see the notes after the results.", "structure": {"cell": {"a": 5.685, "b": 8.59, "c": 5.356, "beta": 115.76}, "sites": [["Li", "4g", 0, 0.1999, 0], ["Cu", "4h", 0, 0.3366, 0.5], ["Te", "2c", 0, 0, 0.5], ["O", "4i", 0.2374, 0, 0.3202], ["O", "8j", 0.1936, 0.1662, 0.7444]], "relaxed_in": "r²SCAN", "starting_structure": "a calculated one from the Materials Project"}, "values": {"conductivity_W_per_m_K": 6.5, "conductivity_by_axis_W_per_m_K": {"a": 6.2, "b": 10, "c": 3.6}, "principal_conductivities_W_per_m_K": [2.8, 6.2, 10], "isotopically_pure_conductivity_W_per_m_K": 6.5, "conductivity_in_100_nm_grains_W_per_m_K": 4.4, "conductivity_by_axis_within_one_100_nm_grain_W_per_m_K": {"a": 4.3, "b": 7.0, "c": 2.4}, "frequency_below_which_heat_is_carried_in_100_nm_grains_cm-1": {"50%": 80, "90%": 223}, "percent_of_heat_by_the_lowest_three_branches_in_100_nm_grains": 66, "lattice_thermal_diffusivity_mm2_per_s": 2.2, "isochoric_heat_capacity_MJ_per_m3_K": 2.96, "heat_carriers": {"median_free_path_nm": 34, "median_speed_km_per_s": 3.3, "median_lifetime_ps": 9.5, "percent_of_heat_capacity_that_carries_half_the_heat": 0.68}, "heat_carriers_along_the_best_direction": {"median_speed_km_per_s": 3.2, "median_lifetime_ps": 8.8, "percent_of_heat_capacity_that_carries_half_the_heat": 0.37}, "heat_carriers_along_the_worst_direction": {"median_speed_km_per_s": 1.9, "median_lifetime_ps": 14, "percent_of_heat_capacity_that_carries_half_the_heat": 0.26}, "frequency_below_which_heat_is_carried_cm-1": {"50%": 67, "90%": 170}, "percent_of_heat_by_frequency_cm-1": {"0 to 50": 29, "50 to 100": 46, "100 to 150": 12, "150 to 200": 5, "200 to 250": 2, "250 to 300": 1, "over 300": 4}, "percent_of_heat_by_branch": {"1": 19, "2": 29, "3": 29, "4": 6, "5": 6, "6": 2, "7 to 33": 10}, "modes_that_carry_the_most_heat": [{"branch": 3, "at": "q = (0, 1/5, 1/9)", "equivalent_wavevectors": 4, "frequency_cm-1": 63, "speed_km_per_s": 6.9, "lifetime_ps": 20, "percent_of_heat": 4.4}, {"branch": 3, "at": "q = (0, 1/5, 0)", "equivalent_wavevectors": 2, "frequency_cm-1": 59, "speed_km_per_s": 7.4, "lifetime_ps": 26, "percent_of_heat": 4.2}, {"branch": 3, "at": "q = (1/9, 1/5, −1/9)", "equivalent_wavevectors": 4, "frequency_cm-1": 69, "speed_km_per_s": 6.5, "lifetime_ps": 19, "percent_of_heat": 3.7}, {"branch": 2, "at": "q = (1/9, 0, −1/9)", "equivalent_wavevectors": 2, "frequency_cm-1": 27, "speed_km_per_s": 3.5, "lifetime_ps": 81, "percent_of_heat": 2.6}, {"branch": 3, "at": "q = (1/9, 1/5, 0)", "equivalent_wavevectors": 4, "frequency_cm-1": 68, "speed_km_per_s": 6.7, "lifetime_ps": 12, "percent_of_heat": 2.5}, {"branch": 2, "at": "q = (1/9, 1/5, 0)", "equivalent_wavevectors": 4, "frequency_cm-1": 40, "speed_km_per_s": 3.6, "lifetime_ps": 42, "percent_of_heat": 2.5}, {"branch": 2, "at": "q = (0, 1/5, 0)", "equivalent_wavevectors": 2, "frequency_cm-1": 28, "speed_km_per_s": 3.6, "lifetime_ps": 67, "percent_of_heat": 2.5}, {"branch": 1, "at": "q = (0, 1/5, 0)", "equivalent_wavevectors": 2, "frequency_cm-1": 20, "speed_km_per_s": 2.7, "lifetime_ps": 81, "percent_of_heat": 1.8}], "heat_capacity_weighted_anharmonic_linewidth_percent_of_frequency": 3.6, "cubic_forces_at_classical_thermal_displacements_percent_of_harmonic": 15, "four_phonon_percent_of_heat_carrying_phonons_scattering": 14, "tunnelling_percent_of_conductivity": 7}, "ground_state": {"method": "r²SCAN", "program": "dft", "energy_above_hull_meV_per_atom": 16, "magnetic_order": "antiferromagnetic"}, "notes_on_the_results": {"notes": ["The direction of the lowest principal value lies 3° from the normal to a and b.", "The forces are those of the antiferromagnetic state that was calculated, at 0 K. Its spins then have less symmetry than the crystal, so the fit averages the force constants over their domains, and misses the harmonic forces by 0.8%. Heat that the spins carry is left out, and so is their scattering of phonons. That scattering would lower the lattice's part, above all where the spins are disordered. In our test at 300 K, MnF₂, MnO and MnTe, and NiO and Fe₂O₃ with a U, came out at 0.7 to 1.4 times their measured conductivities, but Cr₂O₃ at 3.4 times.", "The conductivity would be 16% higher without four-phonon scattering, and unchanged in the relaxation-time approximation.", "Our own correction for the longest sound waves, which phono3py's mesh samples poorly, gives 14% of the conductivity.", "The grains' walls are taken to scatter every phonon. The conductivity in grains includes 0.46 W/(m K) of tunnelling, which was calculated again with the walls' scattering added to the modes' widths. The values by axis within one grain include tunnelling.", "Tunnelling isn't calculated again for the mean values without four-phonon scattering and with one isotope of each element, but is held at 0.46 W/(m K).", "By the fitted force constants, the lowest optical mode at Γ is 103 cm⁻¹, moving the atoms mostly along c, with 95% of its kinetic energy on Cu; and the lowest mode of the waves that double the cell, at q = (0, 0, 1/2), is 55 cm⁻¹, moving the atoms mostly along a, with 41% of its kinetic energy on Te, 33% on Cu and 25% on O (15% on O2). A mode can be low because its atoms are heavy, so these shares needn't show which atom is held most loosely.", "A separate calculation of its harmonic spectrum, by frozen waves, found no imaginary mode at its own wavevectors.", "The remaining notes are on the crystal's structure and ground state.", "Without a U, the gap in r²SCAN of a compound with moments on an open d shell can be several times too narrow."]}, "run_times": {"this_property": ["Drawing of randomly displaced supercells: 3 s on 4 vCPUs (Intel Xeon).", "r²SCAN single point, 68 runs (spin-polarised): from 18 s (66 atoms, 2×2×2 k-mesh) to 1.9 min (110 atoms, 18 k-points) on 16 vCPUs (AMD EPYC), summing to 41 min.", "PBEsol+U single point, 4 runs (22 atoms, spin-polarised): from 9 s (24 k-points, light settings) to 30 s (48 k-points) on 4 vCPUs (AMD EPYC), summing to 79 s.", "PBEsol+U single point (22 atoms, 168 k-points, spin-polarised): 18 s on 16 vCPUs (AMD EPYC).", "PBEsol+U search for the lowest filling of the orbitals, 2 runs (22 atoms, 12 k-points, spin-polarised, light settings): 9 to 15 s each on 4 vCPUs (AMD EPYC).", "PBEsol+U relaxation (22 atoms, 48 k-points, spin-polarised, 6 steps): 15 s on 16 vCPUs (AMD EPYC).", "PBEsol+U single point with band energies, 3 runs (22 atoms, 168 k-points, spin-polarised): from 19 s (bands at 30 k-points) to 29 s (bands at 143 k-points) on 16 vCPUs (AMD EPYC), summing to 69 s.", "PBEsol+U DFPT permittivity and Born charges with their ground state (22 atoms, 80 k-points, further k-points of its own for the field's response, spin-polarised): 69 s on 16 vCPUs (AMD EPYC).", "phono3py and FourPhonon, phonon Boltzmann transport with three-phonon scattering and randomly sampled four-phonon processes, after a fit of force constants to given forces (11 atoms, 810 three-phonon q-points): 12 min on 16 vCPUs (AMD EPYC).", "Together these used 15 vCPU-hours."]}}